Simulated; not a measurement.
{"formula": "Tl2PbNiO6", "space_group": "C2", "property": "band gap", "method": {"name": "HSE06, without phonons or spin–orbit coupling", "program": "dft", "known_error": "In our tests on 44 magnetic insulators of 3d metals, HSE06 missed the measured gap, mostly an edge of absorption, by 0.7 eV on average, and was usually too wide."}, "notes": ["Whether the gap is direct is judged in the zone of the magnetic cell, which is twice as large as the crystal's primitive cell and folds its bands.", "Spin–orbit coupling, which is left out, may narrow or close this gap.", "In our tests on 186 insulators with lead, it took 0.3 eV off the gap in the median, and up to 1.4.", "HSE06 can hold up moments and open a false gap in a compound that is really a metal, as many with one d electron or a mixed valence are.", "HSE06 with spin–orbit coupling isn't set up here for magnets.", "The remaining notes are on the crystal's structure and ground state.", "r²SCAN+U can choose the wrong magnetic order, or give one to a crystal that really has none."], "caution": "The crystal's structure or ground state is in some doubt; see the notes after the results.", "structure": {"cell": {"a": 9.855, "b": 5.673, "c": 5.434, "beta": 121.95}, "sites": [["Tl", "4c", 0.2494, 0, 0.7178], ["Pb", "2a", 0, 0.9768, 0], ["Ni", "2b", 0, 0.4764, 0.5], ["O", "4c", 0.0819, 0.2366, 0.3355], ["O", "4c", 0.0827, 0.7242, 0.3495], ["O", "4c", 0.2515, 0.9345, 0.1028]], "relaxed_in": "r²SCAN+U (U = 2.4 eV on Ni)", "starting_structure": "a calculated one from the Alexandria database"}, "values": {"band_gap_eV": 0.36, "gap_type": "direct", "least_direct_gap_eV": 0.36, "band_gap_with_spin_orbit_eV": null, "sizes_of_the_largest_moments_within_atomic_spheres_μB": {"Ni": 1.69}}, "ground_state": {"method": "r²SCAN+U", "program": "dft", "energy_above_hull_meV_per_atom": 60, "band_gap_eV": 0.0, "band_gap_with_spin_orbit_eV": 0.0, "magnetic_order": "antiferromagnetic"}, "notes_on_the_results": {"notes": ["The remaining notes are on the crystal's structure and ground state.", "The crystal comes out as a metal with its U, which suits insulators: a U favours moments, and an order of charges or orbitals that would open a gap can be missed."]}, "run_times": {"this_property": ["HSE06 single point with band energies, 4 runs (20 atoms, 60 k-points, spin-polarised): from 99 s (bands at 7 k-points) to 5.6 min (bands at 10 k-points) on 16 vCPUs, summing to 12 min.", "PBEsol+U single point, 2 runs (20 atoms, 12 k-points, spin-polarised): 7 to 16 s each on 4 vCPUs.", "PBEsol+U search for the lowest filling of the orbitals (20 atoms, 12 k-points, spin-polarised, light settings): 63 s on 4 vCPUs (Intel Xeon).", "Together these used 3.3 vCPU-hours."]}}